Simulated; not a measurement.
{"formula": "MnVO4", "space_group": "Cmcm", "property": "magnetocrystalline anisotropy and orbital moments", "method": {"name": "r²SCAN with spin–orbit coupling, by second variation with a local stand-in for r²SCAN's exchange–correlation kernel in the spins' response", "program": "dft", "known_error": "On insulators with first-row d³ or high-spin d⁵ ions in our tests, it missed the measured anisotropy by up to 0.35 meV per magnetic atom."}, "notes": ["The finest k-mesh has 1,440 points, with 160 empty bands and a smearing of 0.1 eV.", "The remaining notes are on the crystal's structure and ground state.", "In our tests on oxides, the gap in r²SCAN with a U missed measured ones by 0.5 eV on average, and was about as often too wide as too narrow.", "r²SCAN+U can choose the wrong magnetic order, or give one to a crystal that really has none."], "caution": "Some of these results are doubtful; see the notes after them.", "structure": {"cell": {"a": 5.591, "b": 8.122, "c": 6.339}, "sites": [["Mn", "4a", 0, 0, 0], ["V", "4c", 0, 0.3521, 0.25], ["O", "8f", 0, 0.2286, 0.0365], ["O", "8g", 0.2425, 0.9739, 0.25]], "relaxed_in": "r²SCAN+U (U = 1.7 eV on Mn and 1 eV on V)", "starting_structure": "a calculated one from the Materials Project"}, "values": {"anisotropy_constant_MJ_per_m3": null}, "ground_state": {"method": "r²SCAN+U", "program": "dft", "energy_above_hull_meV_per_atom": 19, "magnetic_order": "antiferromagnetic"}, "notes_on_the_results": {"notes": ["None of the figures below is given as a value, since r²SCAN loses the gap that the crystal has in its ground state.", "Spin–orbit coupling is added to the collinear state by second variation. In r²SCAN the spin moments within atomic spheres are Mn ±3.19 μB. This calculation leaves out the U, so its moments and gap differ from the ground state's.", "The easiest direction comes out as a. Spins along c cost 0.070 meV per magnetic atom more, and along b, the hardest, 0.787. The barrier between the first two is K = 0.156 MJ/m³, to within about 0.003 from the k-points and their smearing.", "Orbital moments within atomic spheres, in second variation, with the spins along a and then along c, and positive where parallel to the atom's spin: Mn −0.022 and −0.017 μB.", "In the calculated order, spins are parallel out to 3.17 Å, and opposed in all of the Mn–Mn pairs at 4.93 Å and in none at 5.59 Å. The real crystal's pattern can be another.", "The remaining notes are on the crystal's structure and ground state.", "Another structure of this formula, one from the Materials Project in space group Imma, lies 13 meV per atom below the crystal."]}, "run_times": {"this_property": ["r²SCAN single point with force-theorem magnetic anisotropy, 3 runs (24 atoms, spin-polarised): from 50 s (64 k-points) to 5.4 min (180 k-points, 1,440-point k-mesh for the non-self-consistent bands) on 16 vCPUs (AMD EPYC), summing to 7.7 min.", "pymatgen, Ewald sums of magnetic dipoles: 1 s on 4 vCPUs (AMD EPYC).", "Together these used 2.1 vCPU-hours."]}}